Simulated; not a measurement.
{"formula": "Cs2AgSbCl6", "space_group": "Fm-3m", "property": "relaxed structure and ground state", "method": {"name": "revTPSS", "program": "VASP 6.6.1", "in_general": "The crystal is relaxed with density functional theory in VASP, a plane-wave PAW code, using revTPSS, a meta-GGA functional, with spin. DFT starts from a learned potential's guess (PET-MAD or PET-OMat) where that lies near the starting structure, and from the starting structure too where the guess goes far. A few collinear magnetic orders are tried wherever a moment survives, and the relaxation keeps the starting symmetry unless such an order lowers it. All this is at 0 K, for perfectly ordered crystals, without zero-point energy, spin–orbit coupling, a Hubbard U or long-range dispersion forces. VASP gives the energies, forces and stresses, and our own optimiser moves the atoms and the cell, with the stress corrected for the finite cutoff.", "caveats": ["In our tests this functional took one or more elements, which it isn't run on, to energies that seem too low by over 0.1 eV per atom. A compound could do the same."]}, "structure": {"cell": {"a": 10.743}, "sites": [["Cs", "8c", 0.25, 0.25, 0.25], ["Ag", "4a", 0, 0, 0], ["Sb", "4b", 0.5, 0.5, 0.5], ["Cl", "24e", 0.252, 0, 0]], "relaxed_in": "revTPSS", "starting_structure": "a measured one from the Crystallography Open Database", "before_relaxation": {"space_group": "Fm-3m", "cell": {"a": 10.664}, "sites": [["Cs", "8c", 0.25, 0.25, 0.25], ["Ag", "4a", 0, 0, 0], ["Sb", "4b", 0.5, 0.5, 0.5], ["Cl", "24e", 0.2537, 0, 0]]}}, "values": {"volume_Å3_per_atom": 30.99, "density_g_per_cm3": 3.79, "formation_energy_eV_per_atom": -1.311, "band_gap_eV": 1.41, "least_direct_gap_eV": 2.44, "magnetic_order": "none"}, "measured": ["Measured at 213 K: a = 10.664 Å (Tran et al., Materials Horizons, 2017; COD 1546185). The relaxed volume is 2.2% larger. In the measured cell, the relaxed fractional coordinates put every atom within 0.02 Å of its measured place."], "notes_on_the_results": {"notes": ["Relaxed Cs₂AgSbCl₆: space group Fm-3m, 10 atoms in the primitive cell, 30.99 Å³ per atom, 3.79 g/cm³", "Neighbours: Cs has 12 Cl at 3.80 Å [CsCl₁₂ cuboctahedron]. Ag has 6 Cl at 2.71 Å [AgCl₆ octahedron]. Sb has 6 Cl at 2.66 Å [SbCl₆ octahedron]. Cl has 1 Sb at 2.66 Å, 1 Ag at 2.71 Å (Sb–Cl–Ag 180°) and 4 Cs at 3.80 Å.", "Formation energy: −1.311 eV per atom, from bcc Cs (space group Im-3m), fcc Ag (space group Fm-3m), rhombohedral Sb (space group R-3m) and Cl₂ molecules.", "Magnetism: no moments survive from a start with parallel spins.", "Band gap (revTPSS): 1.41 eV, indirect, from X to L. The least direct gap is 2.44 eV, at a point near k = (0.78, 0.44, 0.22). Here k is in the reciprocal axes of the conventional cell."]}, "run_times": {"this_calculation": ["VASP, revTPSS single point, 2 runs (10 atoms): 2.0 min (16 k-points, spin-polarised, light settings) and 2.7 min (4×4×4 k-mesh) on 4 vCPUs (AMD EPYC).", "The learned potential PET-OMat, finite-difference Hessian to precondition DFT's relaxation (10 atoms): 8 s on 4 vCPUs (Intel Xeon).", "VASP, revTPSS relaxation (10 atoms, 16 k-points, 3 steps): 5.1 min on 4 vCPUs (AMD EPYC).", "VASP, revTPSS single point with band energies (10 atoms, 3×3×3 k-mesh, bands at 34 k-points): 6.0 min on 4 vCPUs (AMD EPYC).", "Together these used 63 vCPU-minutes."]}}